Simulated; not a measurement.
{"step": "CH3CH2OH* → CH3CHOH* + H*", "face": "Ru(0001)", "about": "Part of a network of reactions for the thermal atomic layer deposition of Ru on itself. The slab was cut from the crystal at rev-vdW-DF2's lattice (a = 2.711, c = 4.276 Å), and is 6.4 Å thick, with its lowest 50% of atoms held. In rev-vdW-DF2's tests of this slab with Cl, CO and an adatom, a finer k-mesh than the energies' moved an energy of adsorption by up to 0.01 eV (0.5%), a wider cell (where the site was the same) by 0.01 eV (0.6%), and more held layers by 0.07 eV (3.3%), where the percentages are of those energies' mean size.", "method": "Plane-wave PAW DFT in our DFT code. rev-vdW-DF2 made the structures and vibrations, from starts that learned potentials proposed, and r²SCAN+rVV10, optB88-vdW and RPBE are single points on those structures. optB88-vdW is close kin to rev-vdW-DF2, so their agreement shows little, and RPBE has no dispersion, so it binds large fragments too weakly. A star marks what is adsorbed. Each fragment is alone in its cell on a clean face, where a film that grows is crowded and rough. Energies are electronic, with no zero-point energy unless they say so. The slab is Ru64, with its lowest 32 atoms held, in a cell of 1.02 nm² by 25 Å, with a dipole correction. Its k-mesh is 2×2 shifted for structures and 3×3 shifted for energies, which are extrapolated from a Gaussian smearing of 0.2 eV. Each energy had a search for lower electronic states. rev-vdW-DF2's also tested for a magnet, and the other methods have spin only where it found one. Wavenumbers are with the slab held still, so by the reduced mass the stretch of a bond to one of its atoms is too low, by up to about half where that atom is much the lighter. Reactants and products are each at their lowest found, and apart, from runs that aren't among those timed here. Free molecules and solids were relaxed in rev-vdW-DF2 too, in cells and meshes of their own, and each method has one cutoff for them and the slab. Atoms count as bonded within 1.22 times the sum of their covalent radii plus 0.1 Å, and hollows of different stacking aren't told apart.", "search": "The learned potential PET-MAD began 18 scans and 40 guesses with the bonds half made, and refined the lowest, which it also tried at 24 other places. Another learned potential climbed from 32 copies of the lowest tops. DFT tried 3 of the lowest paths, and a lower one may exist. Moves between sites and conformers are taken to be faster than the step. One calculator jumped between all these structures, which is the likely cause of any warning on its trajectory's energy.", "known_errors": ["Against 15 barriers of small molecules on Ru, Rh, Ir and NiAl, derived from measurements (three are those of functionals that match molecular beams, one of them RPBE), the mean absolute error was 0.41 eV (46% of the mean size) in rev-vdW-DF2, 0.50 (55%) in r²SCAN+rVV10, 0.35 (39%) in optB88-vdW and 0.16 (18%) in RPBE. On average rev-vdW-DF2 put the 7 from the gas 0.56 eV (77%) too low, the 5 splittings on the surface 0.29 eV (31%) too low and the 3 recombinations 0.28 eV (22%) too high. In rev-vdW-DF2, 29 differences between them of over 0.2 eV (0.87 on average) were 58% off, and 86% had the right sign. So rev-vdW-DF2 missed our pass mark (0.2 eV and 25%, with differences under 50% off and 85% right in sign). RPBE met it. Trends between faces are barely tested. No measured case had a halogen, a precursor or a large ligand, or was on Mo or a silicide.", "A random 162 steps were searched again on PET-MAD alone, about three times as hard and from another seed. In rev-vdW-DF2 its top was over 0.1 eV lower (about 14% of a typical barrier) in 24, and that much higher in 11. Only 10 of the lower ones were converged saddles that lead to the products, and those were at most 0.5 eV lower.", "As a test of the program alone, VASP made r²SCAN+rVV10 single points on the same structures for 1099 steps of smaller fragments without spin. Its barriers differed from our DFT code's by a mean 0.004 eV (0.6% of their mean size), and by at most 0.03."], "outcome": "The top is a saddle that was converged on DFT's forces, with a negative curvature along its mode. DFT relaxations from its two sides gave the structures before and after it. Those could stop at 0.05 eV/Å, so either may be a shelf and no true minimum.", "top_above_the_reactants_eV": {"rev-vdW-DF2": 0.63, "r²SCAN+rVV10": 0.63, "optB88-vdW": 0.75, "RPBE": 0.83, "range": "0.20 eV, 28% of their mean size (0.12 eV without RPBE)"}, "top_above_the_free_molecule_eV": {"rev-vdW-DF2": -0.2, "r²SCAN+rVV10": -0.39, "optB88-vdW": -0.12, "RPBE": 0.8, "range": "1.19 eV, 315% of their mean size (0.27 eV without RPBE)", "signs": "differ, but only by RPBE's"}, "reaction_energy_eV": {"rev-vdW-DF2": -0.22, "r²SCAN+rVV10": -0.31, "optB88-vdW": -0.07, "RPBE": 0.09, "range": "0.40 eV, 232% of their mean size (0.24 eV without RPBE)", "signs": "differ, but only by RPBE's"}, "rates": {"about": "By transition-state theory, at kT/h over the highest in free energy of the top and the two sides, with no tunnelling, diffusion or count of equivalent paths. Where two fragments meet, a constant is per site, and is to be multiplied by both coverages. The adsorbate's atoms vibrate harmonically on a rigid slab, with imaginary modes and those under 50 cm⁻¹ raised to that, which understates the entropy of what is loosely bound.", "°C": [200, 300, 400], "forward": {"rev-vdW-DF2_zero_point_change_to_the_top_eV": -0.16, "rev-vdW-DF2_prefactor_over_the_top_at_300_°C_per_s": "1.0e+12", "log10_rate_constant_per_s": {"rev-vdW-DF2": [6.9, 7.8, 8.5], "r²SCAN+rVV10": [6.9, 7.9, 8.5], "optB88-vdW": [5.6, 6.8, 7.6], "RPBE": [4.8, 6.1, 7.0], "range": [2.1, 1.8, 1.5], "range_without_RPBE": [1.3, 1.1, 0.9]}}, "backward": {"rev-vdW-DF2_zero_point_change_to_the_top_eV": 0.01, "rev-vdW-DF2_prefactor_over_the_top_at_300_°C_per_s": "2.4e+13", "log10_rate_constant_per_s": {"rev-vdW-DF2": [4.1, 5.8, 7.0], "r²SCAN+rVV10": [3.2, 5.0, 6.3], "optB88-vdW": [4.4, 6.1, 7.2], "RPBE": [5.4, 6.9, 7.9], "range": [2.2, 1.9, 1.6], "range_without_RPBE": [1.2, 1.1, 0.9]}}, "from_the_gas": {"about": "Of an ideal gas that is trapped at every collision, and then either leaves or takes this step, on 15 sites a nm².", "collisions_per_site_and_s_at_10_Pa": [12000.0, 11000.0, 10000.0], "log10_chance_per_collision": {"rev-vdW-DF2": [-1.1, -1.6, -1.8], "r²SCAN+rVV10": [-0.1, -0.3, -0.6], "optB88-vdW": [-1.9, -2.2, -2.4], "RPBE": [-11.7, -10.3, -9.3], "range": [11.6, 10.0, 8.7], "range_without_RPBE": [1.8, 1.9, 1.8]}}}, "in_rev-vdW-DF2": {"apart": {"CH3CH2OH*": "O to 1 Ru", "CH3CHOH*": "C to 2 Ru; H to 1 Ru; O to 1 Ru", "H*": "H to 3 Ru"}, "along_the_path": {"before": {"eV_against_the_top_on_the_structures_mesh": -0.62, "parting_C5–H6_Å": 1.11, "bonded": "O to 1 Ru"}, "top": {"eV_against_the_top_on_the_structures_mesh": 0.0, "parting_C5–H6_Å": 1.52, "bonded": "C to 1 Ru; H to 1 Ru; O to 1 Ru"}, "after": {"eV_against_the_top_on_the_structures_mesh": -0.83, "parting_C5–H6_Å": 2.77, "bonded": "C to 2 Ru; H to 3 Ru; H to 1 Ru; O to 1 Ru"}}, "at_the_top": {"bonds_to_the_slab_Å": {"C5–Ru(s)": [2.32], "H6–Ru(s)": [1.69], "O8–Ru(s)": [2.28]}, "own_bonds_Å": {"C1–H2": 1.1, "C1–H3": 1.1, "C1–H4": 1.1, "C1–C5": 1.51, "C5–H7": 1.1, "C5–O8": 1.45, "O8–H9": 0.98}, "bader_charge_e": -0.11, "bader_charges_e": {"C1": 0.03, "H2": 0.03, "H3": 0.01, "H4": 0.02, "C5": 0.28, "H6": -0.05, "H7": 0.06, "O8": -1.04, "H9": 0.55}, "work_function_eV": {"clean": 5.3, "with_it": 4.52}, "d_band_centre_of_the_bonded_atoms_when_clean_eV": -1.46, "largest_move_of_a_slab_atom_Å": 0.07, "wavenumbers_cm-1": "915i 65 97 126 210 250 266 366 463 503 577 792 913 1008 1035 1077 1220 1310 1352 1426 1433 1762 2924 2957 2991 3019 3453", "structure_Å": "C1 0.00 0.00 3.48; H2 0.44 -1.01 3.49; H3 0.83 0.72 3.44; H4 -0.56 0.15 4.41; C5 -0.92 0.13 2.29; H6 0.27 0.23 1.35; H7 -1.74 -0.60 2.34; O8 -1.56 1.43 2.23; H9 -0.88 2.12 2.41; Ru(s) -0.59 -0.47 0.07; Ru(s) -1.94 1.86 0.02"}}, "notes": ["No barrier was sought between the gas and its adsorbed state."], "run_times": ["a search for a fragment's poses with the learned potential PET-MAD (73 atoms): 153 s on 16 vCPUs (AMD EPYC).", "a search for a step's saddles with the learned potential PET-MAD (73 atoms): 851 s on 16 vCPUs (AMD EPYC).", "rev-vdW-DF2 search for a saddle and its ends in our DFT code, with the learned potential PET-MAD choosing the steps (73 atoms): 1,044 s on 16 vCPUs (AMD EPYC).", "rev-vdW-DF2 relaxation of a slab in our DFT code (64 atoms): 29 s on 16 vCPUs (AMD EPYC).", "rev-vdW-DF2 single point on a slab in our DFT code, with a search for lower electronic states, 3 runs (64 to 73 atoms): 18 to 333 s each on 16 vCPUs (AMD EPYC).", "r²SCAN+rVV10 single point on a slab in our DFT code, with a search for lower electronic states, 2 runs (64 to 73 atoms): 115 to 237 s each on 16 vCPUs (AMD EPYC).", "optB88-vdW single point on a slab in our DFT code, with a search for lower electronic states, 2 runs (64 to 73 atoms): 35 to 85 s each on 16 vCPUs (AMD EPYC).", "RPBE single point on a slab in our DFT code, with a search for lower electronic states, 2 runs (64 to 73 atoms): 31 to 61 s each on 16 vCPUs (AMD EPYC).", "searches for saddles and their ends with a learned potential, and not DFT (73 atoms): 10 s on one shared H100.", "rev-vdW-DF2 force constants of an adsorbate by finite differences in our DFT code, 2 runs (73 atoms): 523 to 527 s each on 16 vCPUs (AMD EPYC)."]}